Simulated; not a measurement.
{"formula": "C5H3CuIN3S", "space_group": "P2_1/c", "property": "one free layer's structure and bands, and the energy to peel it off the crystal", "method": {"name": "r²SCAN+rVV10, with HSE06 for the gap that is marked so", "program": "dft", "known_error": "In our tests its exfoliation energies lay within the wide scatter of measurements for three crystals and 35% under the one measurement for a fourth, the gaps of 11 monolayers were on average a fifth narrower than tunnelling spectra give on a substrate (which itself narrows them), and the ionisation energies of three dichalcogenides were within 0.15 eV of the usual values on a substrate, so that with the narrow gaps their affinities came out 0.4 to 0.6 eV too large, while wide-gap BN's ionisation energy was 1.5 eV too small. Those tests were all without HSE06."}, "notes": ["Energies are for each Å² that the layer has in the crystal.", "The layer's other figures leave out spin–orbit coupling.", "The shortest contact between the crystal's layers is N–I.", "The layer was relaxed with about 14 Å of vacuum between its images, keeping its symmetry, and wasn't tested for distortions or unstable vibrations. Its cell is converged to about 0.3% by its stress, with any steps made between relaxations in fixed cells.", "The space group and the ground state are the bulk crystal's, as are the sizes of the errors in the later notes, though their warnings about the method hold for the layer too.", "The remaining notes are on the crystal's structure and ground state.", "r²SCAN+rVV10 puts Cu's and Ag's filled d levels too high, so such a compound's gap is typically 0.6 to 1.1 eV too narrow, and can close."], "caution": "Some of these results are doubtful; see the notes after them.", "structure": {"free_layer": {"layer_group_in_its_standard_setting": "p2_1/b11", "cell": {"a": 7.141, "b": 11.027, "gamma": 90.0}, "columns": ["element", "x", "y", "height_Å"], "atoms": [["Cu", 0.1479, 0.0472, -0.682], ["Cu", 0.3521, 0.5472, -0.682], ["Cu", 0.6479, 0.4528, 0.682], ["Cu", 0.8521, 0.9528, 0.682], ["C", 0.1624, 0.7753, -3.629], ["C", 0.3376, 0.2753, -3.629], ["C", 0.038, 0.314, -3.086], ["C", 0.462, 0.814, -3.086], ["C", 0.1004, 0.8705, -2.83], ["C", 0.3996, 0.3705, -2.83], ["C", 0.0943, 0.4091, -2.277], ["C", 0.4057, 0.9091, -2.277], ["C", 0.7164, 0.714, -0.475], ["C", 0.7836, 0.214, -0.475], ["C", 0.2164, 0.786, 0.475], ["C", 0.2836, 0.286, 0.475], ["C", 0.5943, 0.0909, 2.277], ["C", 0.9057, 0.5909, 2.277], ["C", 0.6004, 0.6295, 2.83], ["C", 0.8996, 0.1295, 2.83], ["C", 0.538, 0.186, 3.086], ["C", 0.962, 0.686, 3.086], ["C", 0.6624, 0.7247, 3.629], ["C", 0.8376, 0.2247, 3.629], ["N", 0.1601, 0.2463, -3.768], ["N", 0.3399, 0.7463, -3.768], ["N", 0.2237, 0.9377, -2.147], ["N", 0.2763, 0.4377, -2.147], ["N", 0.2491, 0.6936, -0.051], ["N", 0.2509, 0.1936, -0.051], ["N", 0.7491, 0.8064, 0.051], ["N", 0.7509, 0.3064, 0.051], ["N", 0.7237, 0.5623, 2.147], ["N", 0.7763, 0.0623, 2.147], ["N", 0.6601, 0.2537, 3.768], ["N", 0.8399, 0.7537, 3.768], ["H", 0.6089, 0.7911, -3.195], ["H", 0.8911, 0.2911, -3.195], ["H", 0.5467, 0.3928, -2.734], ["H", 0.9533, 0.8928, -2.734], ["H", 0.5056, 0.9634, -1.723], ["H", 0.9944, 0.4634, -1.723], ["H", 0.0056, 0.5366, 1.723], ["H", 0.4944, 0.0366, 1.723], ["H", 0.0467, 0.1072, 2.734], ["H", 0.4533, 0.6072, 2.734], ["H", 0.1089, 0.7089, 3.195], ["H", 0.3911, 0.2089, 3.195], ["S", 0.6722, 0.5832, -1.189], ["S", 0.8278, 0.0832, -1.189], ["S", 0.1722, 0.9168, 1.189], ["S", 0.3278, 0.4168, 1.189], ["I", 0.5384, 0.173, -4.688], ["I", 0.9617, 0.673, -4.688], ["I", 0.0384, 0.327, 4.688], ["I", 0.4616, 0.827, 4.688]], "relaxed_in": "r²SCAN+rVV10"}, "bulk_crystal": {"cell": {"a": 10.358, "b": 7.543, "c": 10.98, "beta": 106.46}, "sites": [["Cu", "4e", 0.0496, 0.1494, 0.0635], ["C", "4e", 0.0647, 0.7057, 0.7293], ["C", "4e", 0.2114, 0.0744, 0.4919], ["C", "4e", 0.2622, 0.1457, 0.9392], ["C", "4e", 0.3018, 0.0051, 0.4326], ["C", "4e", 0.3529, 0.2187, 0.881], ["N", "4e", 0.0148, 0.7537, 0.8068], ["N", "4e", 0.1922, 0.2501, 0.4959], ["N", "4e", 0.3734, 0.1087, 0.3775], ["H", "4e", 0.1548, 0.5106, 0.0375], ["H", "4e", 0.2454, 0.004, 0.9397], ["H", "4e", 0.3181, 0.6369, 0.9301], ["S", "4e", 0.1359, 0.6405, 0.6211], ["I", "4e", 0.4632, 0.0516, 0.7941]], "relaxed_in": "r²SCAN+rVV10", "starting_structure": "a measured one from the Crystallography Open Database"}}, "values": {"exfoliation_energy_meV_per_Å2": 18.0, "exfoliation_energy_meV_per_atom": 27, "layer_band_gap_eV": 1.46, "layer_gap_is_direct": true, "layer_valence_top_at": "Γ", "layer_conduction_bottom_at": "Γ", "layer_band_gap_hse06_eV": 2.51, "layer_band_gap_with_spin_orbit_eV": 1.45, "layer_ionisation_energy_eV": 4.84, "layer_electron_affinity_eV": 3.38, "layer_magnetic_order": "none", "layer_thickness_between_outermost_nuclei_Å": 9.38, "layer_strain_when_freed_percent": {"least": -5.3, "greatest": 0.4}, "layer_spacing_in_the_crystal_Å": 9.93, "shortest_contact_between_layers_Å": 3.11}, "ground_state": {"method": "r²SCAN+rVV10", "program": "dft", "energy_above_hull_meV_per_atom": 345, "magnetic_order": "none"}, "notes_on_the_results": {"notes": ["The layer changes its shape when it's freed, with atoms moving by up to 0.6 Å.", "Where the edges lie is less sure than the gap, since other valleys may come close.", "In HSE06, by the DFT code, at the same positions and without spin–orbit coupling, the layer's gap is 2.51 eV, direct or nearly so. The crystal's gap in HSE06 is 2.40 eV.", "In the DFT code's r²SCAN+rVV10, the layer's gap is 1.45 eV with spin–orbit coupling and 1.46 eV without."]}, "run_times": {"this_property": ["r²SCAN+rVV10 single point, 15 runs (56 atoms): from 14 s (3×3×3 k-mesh) to 33 s (8 k-points, cell with vacuum) on 16 vCPUs (Intel Xeon), summing to 5.3 min.", "r²SCAN+rVV10 relaxation in a fixed cell, 9 runs (56 atoms): from 40 s (3×3×3 k-mesh, 8 steps) to 1.9 min (9 k-points, cell with vacuum, 13 steps) on 16 vCPUs (Intel Xeon), summing to 10 min.", "r²SCAN+rVV10 single point with band energies, 4 runs (56 atoms, cell with vacuum): from 39 s (6 k-points, bands at 12 k-points) to 92 s (6 k-points, bands at 42 k-points) on 16 vCPUs (Intel Xeon), summing to 4.4 min.", "HSE06 single point with band energies, 2 runs (56 atoms): 48 s (12 k-points, bands at 2 k-points) and 76 s (4 k-points, bands at 1 k-point, cell with vacuum) on 32 vCPUs (Intel Xeon).", "r²SCAN+rVV10+SOC single point with band energies (56 atoms, 6 k-points, bands at 11 k-points, cell with vacuum): 1.7 min on 16 vCPUs (Intel Xeon).", "Together these used 6.9 vCPU-hours."]}}